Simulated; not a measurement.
{"formula": "LaPdSb", "space_group": "P6_3/mmc", "property": "Mössbauer parameters", "of": {"nucleus": "121Sb"}, "method": {"name": "r²SCAN+rVV10", "program": "dft", "known_error": "In our tests its isomer shifts missed 16 measured ones by 0.5 mm/s on average, and its quadrupole couplings missed 83 measured ones of various elements, three of them Sb's, by 10% in the median."}, "notes": ["The parameters are for atoms at rest. Velocities are for the γ ray of 37.13 keV. The coupling is eQVzz, for the ground level's tabulated quadrupole moment Q of −543 mb (Stone, IAEA, INDC(NDS)-0833, 2021).", "The isomer shift is against InSb, from the density at the nucleus by a straight line that is fitted to the measured shifts of 16 sites. In our tests that line put InSb itself at +0.47 mm/s, and not at zero. How well it ranks similar crystals hasn't been tested.", "Spin–orbit coupling is left out, which can move the gradients at and beside Sb. In our tests it moved some heavy elements' by next to nothing, and Bi's in Bi₂Se₃ by over half.", "The remaining notes are on the crystal's structure and ground state.", "A crystal with this formula and space group has been made, but this one began from another, predicted structure, and needn't have the same arrangement of atoms."], "structure": {"cell": {"a": 4.602, "c": 16.491}, "sites": [["La", "2a", 0, 0, 0], ["La", "2b", 0, 0, 0.25], ["Pd", "4f", "1/3", "2/3", 0.1316], ["Sb", "4f", "1/3", "2/3", 0.6208]], "relaxed_in": "r²SCAN+rVV10", "starting_structure": "a calculated one from the Alexandria database"}, "values": {"sites": {"Sb": {"isomer_shift_mm_per_s": 1.95, "quadrupole_coupling_mm_per_s": 4.26, "Vzz_1e21_V_per_m2": -9.71, "asymmetry": 0, "Vzz_axis": "along c"}}}, "ground_state": {"method": "r²SCAN+rVV10", "program": "dft", "energy_above_hull_meV_per_atom": 6, "magnetic_order": "none"}, "notes_on_the_results": {"notes": ["By Löwdin's projections, Sb's valence shell holds 1.49 s and 3.82 p electrons, of which the p orbital along the axis of Vzz holds 1.35 electrons, and the two across it 1.24 each on average. These counts move charge from anions to cations, so they compare only between sites with like neighbours, and to about 0.03 electron. In our tests an imbalance of under 0.2 electron followed the gradient poorly. In a few test crystals an s electron was worth about −19 mm/s of shift, and a p electron +1.", "The remaining notes are on the crystal's structure and ground state.", "The crystal lies 6 meV per atom above another structure of this formula, one from the Materials Project in space group P6_3/mmc too but with its atoms arranged differently."]}, "run_times": {"this_property": ["r²SCAN+rVV10 single point with electric field gradients (12 atoms, 784 k-points): 11 s on 16 vCPUs (AMD EPYC).", "r²SCAN+rVV10 single point with electric field gradients (12 atoms, 363 k-points): 55 s on 4 vCPUs (Intel Xeon).", "r²SCAN+rVV10 single point (12 atoms, 363 k-points): 31 s on 4 vCPUs (AMD EPYC).", "Together these used 8.7 vCPU-minutes."]}}